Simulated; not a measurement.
{"material": "amorphous Be₀.₈Ti₀.₂O₁.₂ on InGaAs₂", "family": "amorphous insulators on silicon, germanium and other cubic channels", "design": {"channel": "InGaAs2", "host": "Be", "guest": "Ti", "share": 0.2, "nitrogen": 0}, "what": "one cell of amorphous Be₀.₈Ti₀.₂O₁.₂", "formula": "Be48Ti12O72", "method": "Quenched from the melt with the learned potential PET-MAD, which also gave the vibrations, and relaxed with its cell in r²SCAN (our DFT code). The gap with vibrations is from one snapshot, so its difference from the gap at rest is noisy. A gap is at Γ. It passes over one filled level for every 20 anions, and up to as many empty ones that are spread over fewer than ten atoms. The optical permittivity is from r²SCAN in VASP.", "check_against_measurements": {"summary": "This method failed its check, against internal photoemission from one group on 12 channels and photoemission from seven groups on silicon. Between channels, a change in the insulator's conduction edge over the channel's valence edge was 0.68 eV off (root mean square), where 0.5 was allowed and predicting no change gives 0.70. A change of insulator was 0.69 eV off for electrons, against 0.64, and 0.87 for holes, against 0.92. Without silica, both were about twice as far off as predicting no change. Against internal photoemission, the conduction edges of insulators other than silica lay 0.5 eV too low on silicon, on average, and 0.5 eV too high on germanium. Barriers for holes were 0.7 eV too high on average, and Al₂O₃'s and HfO₂'s on silicon 0.9 to 2.3 eV too high. Nine of the alloy channels weren't compared, SiGe among them. The channel's gap, which the barrier for electrons subtracts, is unchecked, as are the density, the permittivity and the bonds.", "properties": {}}, "caveats": ["By our own rule, a cell is partly crystallised if its cations' strongest Bragg peak is over half a perfect crystal's. Glassy ones have 0.15 to 0.4 of it, and some lie between.", "The hybrid's gaps of these glasses can miss those of real films by about 2 eV either way. Silica's is 9.9 eV against a measured 8.9 (Afanas'ev and Stesmans, 2000)."], "quench_ps": 15.6, "partly_crystallised": false, "density_g_cm3": 2.669, "optical_permittivity_zz": 3.166, "gap_ev": {"r2scan": 3.585, "hse06": 4.891, "dielectric_dependent_pbe0": 6.37, "dielectric_dependent_pbe0_with_vibrations": 5.864}, "cations": {"Be": {"anions_around": 3.521, "median_bond_angstrom": 1.598}, "Ti": {"anions_around": 5.0, "median_bond_angstrom": 1.883}}, "largest_force_left_ev_angstrom": 0.048, "structure_from_learned_potential": {"lattice_angstrom": [[11.009, 0.0, 0.0], [0.0, 11.009, 0.0], [0.0, 0.0, 11.009]], "sites_fractional": [["O", 0.4888, 0.8319, 0.0946], ["O", 0.8009, 0.1257, 0.7066], ["O", 0.7131, 0.4759, 0.2548], ["Be", 0.7702, 0.0164, 0.5167], ["Be", 0.2451, 0.5489, 0.9928], ["Ti", 0.2078, 0.6529, 0.3054], ["O", 0.509, 0.9954, 0.904], ["O", 0.961, 0.2266, 0.86], ["Be", 0.3021, 0.3152, 0.9218], ["O", 0.4568, 0.7246, 0.5044], ["Be", 0.1176, 0.4268, 0.4639], ["Ti", 0.0335, 0.5977, 0.6634], ["O", 0.9859, 0.3693, 0.4336], ["Be", 0.5838, 0.7243, 0.1157], ["Ti", 0.11, 0.1331, 0.9069], ["O", 0.7141, 0.7841, 0.1], ["Be", 0.4543, 0.2012, 0.7425], ["Be", 0.607, 0.4639, 0.1637], ["O", 0.1075, 0.5601, 0.3995], ["Be", 0.5366, 0.9735, 0.0471], ["Be", 0.823, 0.2016, 0.8249], ["Be", 0.3432, 0.9811, 0.6407], ["O", 0.2646, 0.1164, 0.2261], ["Be", 0.4281, 0.1063, 0.9418], ["O", 0.0405, 0.1165, 0.6001], ["O", 0.4403, 0.314, 0.2617], ["Be", 0.4332, 0.9024, 0.8282], ["O", 0.8411, 0.8978, 0.274], ["O", 0.4537, 0.1093, 0.086], ["O", 0.8478, 0.3876, 0.0705], ["O", 0.1836, 0.2643, 0.8342], ["O", 0.103, 0.7129, 0.1939], ["O", 0.4994, 0.2593, 0.4882], ["O", 0.1, 0.8749, 0.993], ["O", 0.0439, 0.7597, 0.6013], ["Ti", 0.0395, 0.346, 0.7501], ["O", 0.6539, 0.0263, 0.131], ["Be", 0.8333, 0.4743, 0.1872], ["Ti", 0.581, 0.1758, 0.1865], ["Be", 0.9777, 0.9115, 0.3055], ["Ti", 0.9768, 0.2817, 0.1154], ["O", 0.6442, 0.0755, 0.5354], ["Be", 0.7524, 0.552, 0.5643], ["Be", 0.9073, 0.1692, 0.6139], ["O", 0.4366, 0.8889, 0.6869], ["O", 0.4368, 0.6575, 0.7431], ["O", 0.8921, 0.5524, 0.5916], ["O", 0.0491, 0.1426, 0.0615], ["O", 0.9315, 0.6506, 0.0068], ["Be", 0.2479, 0.9256, 0.9851], ["O", 0.5894, 0.2472, 0.707], ["Be", 0.1327, 0.8495, 0.1385], ["Ti", 0.0426, 0.8426, 0.848], ["O", 0.8815, 0.8539, 0.8651], ["Be", 0.5872, 0.3014, 0.8575], ["Be", 0.5897, 0.1537, 0.4265], ["O", 0.2285, 0.3394, 0.4065], ["O", 0.9414, 0.5485, 0.2223], ["Be", 0.2054, 0.2009, 0.4177], ["O", 0.227, 0.7686, 0.4283], ["O", 0.9008, 0.2263, 0.2499], ["Be", 0.9484, 0.8141, 0.5083], ["O", 0.5053, 0.0861, 0.3259], ["O", 0.6557, 0.5261, 0.6669], ["Be", 0.3939, 0.1716, 0.5355], ["O", 0.7111, 0.6484, 0.8745], ["O", 0.3068, 0.1145, 0.4498], ["O", 0.1117, 0.5343, 0.0245], ["Be", 0.3601, 0.7778, 0.0156], ["Be", 0.0108, 0.0691, 0.4669], ["O", 0.682, 0.2046, 0.3273], ["O", 0.0783, 0.6787, 0.8163], ["Be", 0.6801, 0.4881, 0.3878], ["Be", 0.3552, 0.0592, 0.3288], ["O", 0.2983, 0.458, 0.893], ["Ti", 0.4222, 0.5105, 0.7973], ["O", 0.3816, 0.1197, 0.6633], ["Be", 0.132, 0.0726, 0.2477], ["O", 0.2873, 0.2875, 0.0645], ["Be", 0.732, 0.3256, 0.0216], ["O", 0.9152, 0.3124, 0.644], ["Be", 0.3993, 0.602, 0.1598], ["Be", 0.0286, 0.5797, 0.9184], ["Be", 0.6732, 0.1399, 0.6561], ["O", 0.6281, 0.8587, 0.3119], ["O", 0.6171, 0.3268, 0.1038], ["O", 0.0934, 0.3357, 0.2135], ["O", 0.7414, 0.4122, 0.4961], ["Ti", 0.7628, 0.7888, 0.3918], ["O", 0.0892, 0.0038, 0.7976], ["O", 0.9869, 0.4831, 0.8134], ["O", 0.6857, 0.6346, 0.4518], ["Be", 0.4416, 0.7575, 0.6425], ["Be", 0.1199, 0.0257, 0.6612], ["O", 0.2926, 0.5088, 0.2196], ["Be", 0.31, 0.1432, 0.0954], ["Be", 0.9775, 0.5986, 0.3461], ["O", 0.8644, 0.1129, 0.4664], ["O", 0.4265, 0.4167, 0.658], ["Ti", 0.5759, 0.3888, 0.5971], ["Be", 0.7203, 0.9066, 0.1926], ["O", 0.3412, 0.6406, 0.0332], ["Be", 0.0166, 0.2781, 0.3322], ["O", 0.2749, 0.8651, 0.1159], ["O", 0.438, 0.2394, 0.8758], ["O", 0.3758, 0.7036, 0.2699], ["O", 0.1193, 0.4579, 0.6216], ["O", 0.2138, 0.9409, 0.6054], ["O", 0.3902, 0.9108, 0.3307], ["O", 0.024, 0.9221, 0.4456], ["O", 0.5434, 0.5881, 0.1403], ["Be", 0.5247, 0.9467, 0.3302], ["Be", 0.1462, 0.8485, 0.518], ["Be", 0.4653, 0.3581, 0.3895], ["O", 0.7185, 0.2589, 0.9015], ["Be", 0.3816, 0.8373, 0.2033], ["O", 0.8034, 0.8767, 0.5246], ["O", 0.0834, 0.1476, 0.3658], ["Ti", 0.8039, 0.7405, 0.9636], ["O", 0.9136, 0.7125, 0.4021], ["O", 0.5685, 0.4487, 0.862], ["O", 0.3262, 0.8466, 0.8969], ["O", 0.5288, 0.4793, 0.4357], ["O", 0.077, 0.9502, 0.2203], ["Be", 0.8878, 0.4, 0.5312], ["Be", 0.3691, 0.7819, 0.4025], ["O", 0.2672, 0.0718, 0.9679], ["Ti", 0.2762, 0.3469, 0.2239], ["Be", 0.5408, 0.6234, 0.4647], ["Be", 0.0243, 0.6066, 0.1182], ["Be", 0.658, 0.545, 0.8059], ["Be", 0.8146, 0.1823, 0.3505]]}, "structure_after_r2scan": {"lattice_angstrom": [[11.212, 0.199, 0.039], [0.199, 10.602, -0.094], [0.039, -0.094, 11.303]], "sites_fractional": [["O", 0.4851, 0.8264, 0.0979], ["O", 0.7984, 0.1269, 0.6955], ["O", 0.7114, 0.4836, 0.2587], ["Be", 0.7778, 0.0151, 0.5051], ["Be", 0.2424, 0.5457, 0.9939], ["Ti", 0.2071, 0.6581, 0.296], ["O", 0.521, 0.986, 0.909], ["O", 0.9594, 0.2181, 0.8327], ["Be", 0.3001, 0.3113, 0.9215], ["O", 0.451, 0.7314, 0.5074], ["Be", 0.1344, 0.4387, 0.4714], ["Ti", 0.0238, 0.6038, 0.6667], ["O", 0.9877, 0.406, 0.4276], ["Be", 0.5799, 0.7142, 0.1187], ["Ti", 0.1014, 0.1382, 0.9111], ["O", 0.7083, 0.7686, 0.1025], ["Be", 0.4508, 0.2089, 0.7388], ["Be", 0.6075, 0.4551, 0.1705], ["O", 0.1249, 0.5611, 0.3902], ["Be", 0.5344, 0.9637, 0.0516], ["Be", 0.823, 0.1959, 0.8148], ["Be", 0.336, 0.988, 0.6439], ["O", 0.27, 0.1228, 0.2306], ["Be", 0.4679, 0.1154, 0.9452], ["O", 0.0301, 0.0964, 0.6013], ["O", 0.4473, 0.3164, 0.263], ["Be", 0.4322, 0.9036, 0.8353], ["O", 0.8461, 0.8848, 0.2661], ["O", 0.4533, 0.1054, 0.0836], ["O", 0.8357, 0.3968, 0.0685], ["O", 0.1799, 0.2626, 0.8369], ["O", 0.0937, 0.7184, 0.1924], ["O", 0.4995, 0.2586, 0.4863], ["O", 0.0978, 0.8756, 0.0023], ["O", 0.0489, 0.7519, 0.5867], ["Ti", 0.0394, 0.34, 0.7436], ["O", 0.6518, 0.0168, 0.1327], ["Be", 0.8234, 0.4847, 0.1832], ["Ti", 0.5825, 0.1713, 0.1911], ["Be", 0.9791, 0.9122, 0.2962], ["Ti", 0.9788, 0.3227, 0.1348], ["O", 0.6506, 0.0722, 0.5275], ["Be", 0.7469, 0.5537, 0.5671], ["Be", 0.9054, 0.1669, 0.6105], ["O", 0.4297, 0.8964, 0.6968], ["O", 0.4301, 0.6604, 0.7424], ["O", 0.8817, 0.5607, 0.6039], ["O", 0.0231, 0.1886, 0.0477], ["O", 0.9289, 0.6542, 0.0091], ["Be", 0.2406, 0.9244, 0.9922], ["O", 0.5878, 0.2452, 0.7045], ["Be", 0.1298, 0.8561, 0.1412], ["Ti", 0.0248, 0.8503, 0.8685], ["O", 0.8662, 0.8737, 0.8903], ["Be", 0.5985, 0.304, 0.8446], ["Be", 0.5942, 0.151, 0.4225], ["O", 0.2398, 0.3425, 0.4232], ["O", 0.9514, 0.5224, 0.2132], ["Be", 0.2123, 0.2029, 0.4284], ["O", 0.2304, 0.7752, 0.4185], ["O", 0.9071, 0.2527, 0.2638], ["Be", 0.9555, 0.8, 0.492], ["O", 0.51, 0.0833, 0.3257], ["O", 0.6473, 0.528, 0.6632], ["Be", 0.3938, 0.1749, 0.5334], ["O", 0.716, 0.6506, 0.8647], ["O", 0.3135, 0.1081, 0.4504], ["O", 0.1094, 0.5333, 0.0215], ["Be", 0.3609, 0.7763, 0.0201], ["Be", 0.0114, 0.0637, 0.4663], ["O", 0.6846, 0.2015, 0.324], ["O", 0.0618, 0.6871, 0.817], ["Be", 0.6847, 0.4892, 0.392], ["Be", 0.3628, 0.0598, 0.3292], ["O", 0.294, 0.4569, 0.8897], ["Ti", 0.4195, 0.5136, 0.805], ["O", 0.3751, 0.1319, 0.6597], ["Be", 0.14, 0.0803, 0.2622], ["O", 0.2922, 0.29, 0.0637], ["Be", 0.7331, 0.3199, 0.0184], ["O", 0.9259, 0.313, 0.6284], ["Be", 0.3972, 0.5934, 0.1566], ["Be", 0.0243, 0.5789, 0.918], ["Be", 0.6728, 0.1364, 0.6479], ["O", 0.6352, 0.8489, 0.3097], ["O", 0.624, 0.3171, 0.1058], ["O", 0.1102, 0.3323, 0.2316], ["O", 0.7474, 0.4122, 0.4947], ["Ti", 0.7736, 0.7761, 0.3856], ["O", 0.0859, 0.9957, 0.8028], ["O", 0.9874, 0.4797, 0.8146], ["O", 0.6821, 0.6372, 0.4568], ["Be", 0.4343, 0.7629, 0.644], ["Be", 0.1113, 0.0105, 0.6675], ["O", 0.2881, 0.5066, 0.2104], ["Be", 0.3094, 0.137, 0.0937], ["Be", 0.9856, 0.5479, 0.3523], ["O", 0.8673, 0.1157, 0.4589], ["O", 0.4244, 0.4139, 0.6661], ["Ti", 0.5657, 0.3928, 0.5944], ["Be", 0.7209, 0.8943, 0.1949], ["O", 0.341, 0.6344, 0.032], ["Be", 0.0239, 0.2885, 0.3416], ["O", 0.2715, 0.8629, 0.1217], ["O", 0.4404, 0.2378, 0.8737], ["O", 0.3763, 0.6968, 0.2681], ["O", 0.1174, 0.4653, 0.6197], ["O", 0.2131, 0.9365, 0.606], ["O", 0.3965, 0.9084, 0.3263], ["O", 0.0255, 0.913, 0.4319], ["O", 0.5387, 0.5769, 0.1377], ["Be", 0.5293, 0.9377, 0.3277], ["Be", 0.1493, 0.8458, 0.5132], ["Be", 0.4633, 0.3603, 0.39], ["O", 0.7215, 0.2566, 0.8959], ["Be", 0.3795, 0.8337, 0.204], ["O", 0.8146, 0.8705, 0.5124], ["O", 0.0898, 0.1541, 0.381], ["Ti", 0.7963, 0.7409, 0.9654], ["O", 0.9136, 0.6825, 0.3966], ["O", 0.5689, 0.4533, 0.8584], ["O", 0.3298, 0.8512, 0.9076], ["O", 0.5279, 0.4818, 0.4399], ["O", 0.0732, 0.9692, 0.2174], ["Be", 0.8898, 0.4106, 0.5312], ["Be", 0.3688, 0.7811, 0.3997], ["O", 0.2388, 0.0725, 0.9873], ["Ti", 0.2809, 0.3393, 0.2213], ["Be", 0.5412, 0.6306, 0.4668], ["Be", 0.0231, 0.6097, 0.1169], ["Be", 0.6533, 0.5501, 0.7992], ["Be", 0.8176, 0.1947, 0.3501]]}, "run_times": ["r²SCAN and HSE06 on the channel's crystal in our DFT code (8 atoms): 279 s on 16 vCPUs (AMD EPYC).", "melt, quench and vibrations of the glass with PET-MAD, 6 runs (132 atoms): 2,782 to 10,249 s each on 4 vCPUs (AMD EPYC).", "r²SCAN relaxation of the glass in our DFT code, 6 runs (132 atoms): 163 to 365 s each on 16 vCPUs (AMD EPYC, Intel Xeon).", "levels of the glass in our DFT code, once with HSE06 and twice with dielectric-dependent PBE0, 6 runs (132 atoms): 193 to 381 s each on 16 vCPUs (AMD EPYC).", "melt and quench of the insulator on the channel with PET-MAD, 10 runs (287 atoms): 1,102 to 2,551 s each on 16 vCPUs (AMD EPYC, Intel Xeon).", "r²SCAN relaxation of the stack in our DFT code, 10 runs (287 atoms): 243 to 424 s each on 16 vCPUs (AMD EPYC, Intel Xeon)."]}